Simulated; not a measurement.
{"formula": "CsAuBr3", "space_group": "I4/mmm", "property": "relaxed structure and ground state", "method": {"name": "r²SCAN-L", "program": "VASP 6.6.1", "in_general": "The crystal is relaxed with density functional theory in VASP, a plane-wave PAW code, using r²SCAN-L, a meta-GGA functional that takes the density's Laplacian in place of the orbitals' kinetic energy, with spin. DFT starts from a learned potential's guess (PET-MAD or PET-OMat) where that lies near the starting structure, and from the starting structure too where the guess goes far. A few collinear magnetic orders are tried wherever a moment survives, and the relaxation keeps the starting symmetry unless such an order lowers it. All this is at 0 K, for perfectly ordered crystals, without zero-point energy, spin–orbit coupling, a Hubbard U or long-range dispersion forces. VASP gives the energies, forces and stresses, and our own optimiser moves the atoms and the cell, with the stress corrected for the finite cutoff. With moments it converges badly in VASP at these settings. In our tests on 16 small magnets a tenth of its runs failed, and only four crystals had a result after four or more hours on 16 CPUs. Four elements that it doesn't take here converged in it to energies that seem too low by over 0.1 eV per atom, and a compound could do the same.", "caveats": ["In our tests this functional took one or more elements, which it isn't run on, to energies that seem too low by over 0.1 eV per atom. A compound could do the same."]}, "values": {"volume_Å3_per_atom": 34.98, "density_g_per_cm3": 5.41, "formation_energy_eV_per_atom": -1.007, "band_gap_eV": 0.53, "least_direct_gap_eV": 0.56, "magnetic_order": "none"}, "structure": {"cell": {"a": 7.808, "c": 11.476}, "sites": [["Cs", "4d", 0, 0.5, 0.25], ["Au", "2a", 0, 0, 0], ["Au", "2b", 0, 0, 0.5], ["Br", "4e", 0, 0, 0.2146], ["Br", "8h", 0.2729, 0.2729, 0]], "relaxed_in": "r²SCAN-L", "starting_structure": "a calculated one from the Materials Project", "before_relaxation": {"space_group": "I4/mmm", "cell": {"a": 7.81, "c": 11.461}, "sites": [["Cs", "4d", 0, 0.5, 0.25], ["Au", "2a", 0, 0, 0], ["Au", "2b", 0, 0, 0.5], ["Br", "4e", 0, 0, 0.2131], ["Br", "8h", 0.2746, 0.2746, 0]]}}, "notes_on_the_results": {"notes": ["Relaxed CsAuBr₃: space group I4/mmm, 10 atoms in the primitive cell, 34.98 Å³ per atom, 5.41 g/cm³", "Neighbours: Cs has 12 Br (4 at 3.92 and 8 at 3.99 Å) [CsBr₁₂ cuboctahedron]. Au1 has 6 Br (2 at 2.46 and 4 at 3.01 Å, the nearest two 180° apart). Au2 has 6 Br (4 at 2.51 and 2 at 3.28 Å) [AuBr₄ square]. Br1 has 2 Au at 2.46 and 3.28 Å (180° apart) and 4 Cs at 3.92 Å. Br2 has 2 Au at 2.51 and 3.01 Å (180° apart) and 4 Cs at 3.99 Å.", "Formation energy: −1.007 eV per atom, from bcc Cs (space group Im-3m), fcc Au (space group Fm-3m) and solid Br₂ (space group Cmce).", "Magnetism: no moments survive from a start with parallel spins.", "Band gap (r²SCAN-L): 0.53 eV, indirect, from a point near k = (0.42, 0, 0.02) to a point near k = (0.5, 0, 0.14). At their nearest, the two edges' k-points lie 0.09 Å⁻¹ apart. The least direct gap is 0.56 eV, at a point near k = (0.45, 0, 0.05). Here k is in the reciprocal axes of the conventional cell."]}, "run_times": {"this_calculation": ["VASP, r²SCAN-L single point, 3 runs (10 atoms): from 4.4 min (4×4×4 k-mesh) to 7.1 min (75 k-points) on 4 vCPUs, summing to 17 min.", "The learned potential PET-OMat, finite-difference Hessian to precondition DFT's relaxation (10 atoms): 12 s on 4 vCPUs (Intel Xeon).", "VASP, r²SCAN-L relaxation (10 atoms, 3×3×3 k-mesh, 3 steps): 5.8 min on 16 vCPUs (AMD EPYC).", "VASP, r²SCAN-L single point with band energies (10 atoms, 75 k-points, bands at 115 k-points): 5.1 min on 16 vCPUs (AMD EPYC).", "Together these used 4.0 vCPU-hours."]}}